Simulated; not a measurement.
{"material": "amorphous ErTaO₄ on monolayer WS₂", "family": "amorphous insulators on monolayer channels", "design": {"channel": "WS2", "host": "Ta", "guest": "Er", "share": 0.5, "nitrogen": 0}, "what": "one cell of amorphous ErTaO₄", "formula": "Er16Ta16O64", "method": "Quenched from the melt with the learned potential PET-MAD, which also gave the vibrations, and relaxed with its cell in r²SCAN (our DFT code). The gap with vibrations is from one snapshot, so its difference from the gap at rest is noisy. A gap is at Γ. It passes over one filled level for every 20 anions, and up to as many empty ones that are spread over fewer than ten atoms. The optical permittivity is from r²SCAN in VASP.", "check_against_measurements": {"summary": "This method failed its check, against 20 barriers for holes by photoemission on MoS₂ and WS₂ of one or more layers. A change of insulator was 1.31 eV off (root mean square), where 0.5 was allowed and predicting no change gives 1.28. The values were 1.0 eV off, and the worst, one each of TiO₂ and ZnO, 2.5 eV. Three changes of channel on silica were 0.95 eV off, against 0.57. Six conduction edges by internal photoemission were from 0.4 eV too low to 1.4 eV too high. These figures are from before hydrogen was tethered to the anions in the melt. The channel's gap, which the barrier for electrons subtracts, is unchecked, as are the density, the permittivity and the bonds.", "properties": {}}, "known_limit": "Where our DFT code holds a lanthanide's 4f shell in the core, it uses pslibrary's PAW files with an added f projector. That projector was set by agreement with VASP, so a repeat in VASP isn't wholly independent.", "caveats": ["The learned potential treated Er as Y. DFT has Er with its 4f shell in the core, so the edges leave out any 4f levels.", "By our own rule, a cell is partly crystallised if its cations' strongest Bragg peak is over half a perfect crystal's. Glassy ones have 0.15 to 0.4 of it, and some lie between.", "The hybrid's gaps of these glasses can miss those of real films by about 2 eV either way. Silica's is 9.9 eV against a measured 8.9 (Afanas'ev and Stesmans, 2000)."], "quench_ps": 14.4, "partly_crystallised": false, "density_g_cm3": 8.117, "optical_permittivity_zz": 3.858, "gap_ev": {"r2scan": 4.349, "hse06": 5.447, "dielectric_dependent_pbe0": 6.304, "dielectric_dependent_pbe0_with_vibrations": 5.817}, "cations": {"Er": {"anions_around": 6.875, "median_bond_angstrom": 2.288}, "Ta": {"anions_around": 5.875, "median_bond_angstrom": 1.967}}, "largest_force_left_ev_angstrom": 0.056, "structure_from_learned_potential": {"lattice_angstrom": [[11.173, 0.0, 0.0], [0.0, 11.173, 0.0], [0.0, 0.0, 11.173]], "sites_fractional": [["Ta", 0.3301, 0.2897, 0.0694], ["Er", 0.0245, 0.6239, 0.747], ["O", 0.15, 0.6617, 0.1381], ["Er", 0.4451, 0.2992, 0.6094], ["O", 0.6386, 0.8645, 0.7425], ["O", 0.9731, 0.3373, 0.0421], ["O", 0.8145, 0.3372, 0.3077], ["Er", 0.91, 0.1483, 0.6861], ["O", 0.2776, 0.2334, 0.7364], ["Ta", 0.1265, 0.1252, 0.1693], ["O", 0.4326, 0.6329, 0.2382], ["O", 0.9084, 0.7673, 0.1572], ["Er", 0.5442, 0.591, 0.4084], ["O", 0.0553, 0.7511, 0.4526], ["O", 0.9826, 0.1894, 0.2347], ["O", 0.246, 0.3301, 0.5154], ["O", 0.5874, 0.2135, 0.4573], ["O", 0.9074, 0.7814, 0.6701], ["O", 0.2858, 0.849, 0.4934], ["O", 0.4039, 0.3943, 0.1863], ["Er", 0.8105, 0.6347, 0.049], ["O", 0.3664, 0.5904, 0.038], ["Ta", 0.8087, 0.8773, 0.7653], ["O", 0.1007, 0.0014, 0.6092], ["Ta", 0.3664, 0.5356, 0.8649], ["O", 0.7955, 0.9551, 0.3708], ["Ta", 0.6029, 0.0733, 0.0824], ["O", 0.8966, 0.5278, 0.1847], ["O", 0.3136, 0.8124, 0.9993], ["O", 0.0567, 0.2633, 0.6325], ["Er", 0.1383, 0.1579, 0.4865], ["Ta", 0.1989, 0.8061, 0.8701], ["Ta", 0.2265, 0.6771, 0.5139], ["Ta", 0.9141, 0.4079, 0.902], ["O", 0.1931, 0.2984, 0.1821], ["O", 0.5274, 0.167, 0.7414], ["O", 0.2825, 0.3811, 0.9458], ["Ta", 0.1821, 0.3652, 0.6836], ["O", 0.0578, 0.4335, 0.327], ["O", 0.4562, 0.4076, 0.4262], ["O", 0.0418, 0.7998, 0.9024], ["Er", 0.0211, 0.6526, 0.2797], ["Er", 0.7956, 0.1661, 0.3883], ["Ta", 0.5311, 0.2902, 0.3148], ["O", 0.35, 0.447, 0.7189], ["O", 0.7873, 0.995, 0.6284], ["O", 0.5553, 0.9375, 0.4399], ["Er", 0.3778, 0.0901, 0.8598], ["O", 0.6089, 0.3925, 0.7026], ["O", 0.9525, 0.1015, 0.4773], ["O", 0.22, 0.9681, 0.818], ["O", 0.8666, 0.5073, 0.7083], ["O", 0.8323, 0.2873, 0.8039], ["Ta", 0.6535, 0.8947, 0.3025], ["Ta", 0.7531, 0.4208, 0.6212], ["O", 0.5099, 0.4453, 0.9611], ["O", 0.062, 0.001, 0.0865], ["O", 0.4788, 0.2081, 0.0145], ["O", 0.7023, 0.5192, 0.5014], ["O", 0.8919, 0.0015, 0.8401], ["O", 0.6549, 0.7337, 0.3182], ["Er", 0.9447, 0.9042, 0.5039], ["Ta", 0.947, 0.3698, 0.2194], ["Ta", 0.5183, 0.5324, 0.1136], ["Ta", 0.2617, 0.943, 0.6332], ["O", 0.6048, 0.4561, 0.241], ["O", 0.399, 0.1932, 0.2924], ["O", 0.1934, 0.778, 0.6887], ["O", 0.5178, 0.9653, 0.2135], ["O", 0.7735, 0.7977, 0.9183], ["O", 0.323, 0.0761, 0.5351], ["O", 0.6363, 0.1874, 0.2192], ["O", 0.7593, 0.4427, 0.9662], ["O", 0.9462, 0.5753, 0.9213], ["O", 0.1864, 0.0667, 0.3112], ["Er", 0.6366, 0.3003, 0.8849], ["Er", 0.2601, 0.4191, 0.338], ["Er", 0.578, 0.0102, 0.624], ["O", 0.467, 0.6559, 0.819], ["O", 0.1527, 0.5457, 0.6081], ["O", 0.072, 0.4189, 0.8037], ["O", 0.6109, 0.662, 0.0566], ["O", 0.5153, 0.98, 0.9648], ["O", 0.3858, 0.6367, 0.5229], ["O", 0.2561, 0.1344, 0.0401], ["Er", 0.8993, 0.9179, 0.0393], ["Er", 0.3741, 0.9905, 0.3509], ["O", 0.803, 0.2707, 0.5625], ["Er", 0.5595, 0.7974, 0.91], ["O", 0.216, 0.6083, 0.3599], ["Ta", 0.3001, 0.7206, 0.1497], ["O", 0.7229, 0.9551, 0.137], ["O", 0.4146, 0.9451, 0.7156], ["O", 0.7112, 0.1414, 0.9807], ["O", 0.2923, 0.8503, 0.2472], ["O", 0.2201, 0.6279, 0.8549]]}, "structure_after_r2scan": {"lattice_angstrom": [[10.972, 0.051, 0.15], [0.051, 11.34, 0.407], [0.15, 0.407, 10.861]], "sites_fractional": [["Ta", 0.3167, 0.2774, 0.0709], ["Er", 0.0395, 0.6276, 0.7175], ["O", 0.1481, 0.7364, 0.0827], ["Er", 0.4549, 0.2894, 0.6246], ["O", 0.6488, 0.8508, 0.7242], ["O", 0.9737, 0.3467, 0.028], ["O", 0.8454, 0.3498, 0.2924], ["Er", 0.8954, 0.153, 0.6865], ["O", 0.3157, 0.2032, 0.7821], ["Ta", 0.1144, 0.0985, 0.1809], ["O", 0.4525, 0.6333, 0.2193], ["O", 0.8738, 0.7637, 0.1413], ["Er", 0.5528, 0.5797, 0.3887], ["O", 0.0668, 0.795, 0.3989], ["O", 0.9664, 0.1731, 0.2249], ["O", 0.247, 0.3241, 0.5705], ["O", 0.571, 0.2053, 0.4725], ["O", 0.922, 0.7903, 0.6536], ["O", 0.2993, 0.8557, 0.5168], ["O", 0.3957, 0.3748, 0.1813], ["Er", 0.8067, 0.6301, 0.0346], ["O", 0.3427, 0.5735, 0.0471], ["Ta", 0.8172, 0.8733, 0.7589], ["O", 0.1041, 0.9992, 0.6114], ["Ta", 0.3479, 0.5385, 0.8632], ["O", 0.7993, 0.9693, 0.3798], ["Ta", 0.6091, 0.079, 0.0886], ["O", 0.9659, 0.5294, 0.1754], ["O", 0.3531, 0.8131, 0.0005], ["O", 0.0783, 0.217, 0.6937], ["Er", 0.1457, 0.1739, 0.4967], ["Ta", 0.171, 0.7991, 0.9015], ["Ta", 0.2303, 0.7253, 0.4407], ["Ta", 0.9055, 0.4184, 0.8867], ["O", 0.1634, 0.275, 0.1586], ["O", 0.5525, 0.1624, 0.7522], ["O", 0.2547, 0.3621, 0.9341], ["Ta", 0.1974, 0.3215, 0.7455], ["O", 0.099, 0.362, 0.3582], ["O", 0.4459, 0.4009, 0.4331], ["O", 0.0075, 0.816, 0.8962], ["Er", 0.0201, 0.6946, 0.2372], ["Er", 0.8047, 0.1804, 0.3755], ["Ta", 0.5122, 0.2814, 0.3204], ["O", 0.3364, 0.4463, 0.7229], ["O", 0.7915, 0.0009, 0.624], ["O", 0.5514, 0.9421, 0.4557], ["Er", 0.3872, 0.0565, 0.8952], ["O", 0.6032, 0.3977, 0.6954], ["O", 0.9584, 0.1248, 0.4843], ["O", 0.2154, 0.9606, 0.8462], ["O", 0.8727, 0.5147, 0.6863], ["O", 0.8224, 0.3027, 0.7886], ["Ta", 0.6557, 0.9033, 0.3199], ["Ta", 0.7571, 0.4225, 0.6139], ["O", 0.4872, 0.4351, 0.9493], ["O", 0.0502, 0.9722, 0.1097], ["O", 0.475, 0.1956, 0.0191], ["O", 0.7116, 0.5173, 0.4813], ["O", 0.8743, 0.0067, 0.8372], ["O", 0.6533, 0.7431, 0.3326], ["Er", 0.9589, 0.9293, 0.4949], ["Ta", 0.9932, 0.3652, 0.215], ["Ta", 0.5096, 0.5169, 0.1009], ["Ta", 0.2594, 0.9431, 0.6631], ["O", 0.5974, 0.4448, 0.2371], ["O", 0.3824, 0.1819, 0.3026], ["O", 0.185, 0.7885, 0.7181], ["O", 0.5163, 0.9733, 0.226], ["O", 0.7627, 0.7983, 0.9188], ["O", 0.3267, 0.0776, 0.5527], ["O", 0.6332, 0.1912, 0.2325], ["O", 0.7489, 0.4444, 0.9612], ["O", 0.9344, 0.5841, 0.8965], ["O", 0.1699, 0.049, 0.3364], ["Er", 0.6304, 0.2999, 0.8809], ["Er", 0.251, 0.4646, 0.4247], ["Er", 0.5816, 0.0161, 0.6305], ["O", 0.4487, 0.6567, 0.8101], ["O", 0.1476, 0.6002, 0.539], ["O", 0.0709, 0.4313, 0.7854], ["O", 0.6054, 0.6407, 0.0272], ["O", 0.5518, 0.9733, 0.9721], ["O", 0.3729, 0.629, 0.4594], ["O", 0.263, 0.1097, 0.064], ["Er", 0.8822, 0.926, 0.03], ["Er", 0.3726, 0.9922, 0.368], ["O", 0.801, 0.2788, 0.5491], ["Er", 0.5497, 0.7964, 0.893], ["O", 0.2071, 0.6235, 0.29], ["Ta", 0.3113, 0.7208, 0.1502], ["O", 0.7319, 0.9683, 0.1545], ["O", 0.4242, 0.9385, 0.7426], ["O", 0.7229, 0.1583, 0.9899], ["O", 0.3065, 0.827, 0.2787], ["O", 0.196, 0.6252, 0.8669]]}, "run_times": ["r²SCAN and HSE06 on the channel in our DFT code, 2 runs (3 to 12 atoms): 22 to 28 s each on 16 vCPUs (AMD EPYC, Intel Xeon).", "melt, quench and vibrations of the glass with PET-MAD, 6 runs (96 atoms): 819 to 1,031 s each on 4 vCPUs (Intel Xeon).", "r²SCAN relaxation of the glass in our DFT code, 6 runs (96 atoms): 144 to 791 s each on 16 vCPUs (AMD EPYC, Intel Xeon).", "levels of the glass in our DFT code, once with HSE06 and twice with dielectric-dependent PBE0, 6 runs (96 atoms): 209 to 1,172 s each on 16 vCPUs (AMD EPYC, Intel Xeon).", "melt and quench of the film with PET-MAD, 16 runs (120 atoms): 681 to 2,093 s each on 4 vCPUs (AMD EPYC, Intel Xeon).", "relaxation of the sheet on the film with PET-MAD and D3, 16 runs (156 atoms): 253 to 636 s each on 4 vCPUs (AMD EPYC, Intel Xeon).", "r²SCAN+rVV10 relaxation of the stack in our DFT code, 16 runs (156 atoms): 68 to 209 s each on 16 vCPUs (AMD EPYC, Intel Xeon)."]}